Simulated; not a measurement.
{"formula": "KLi2AsSe4", "space_group": "I-42m", "property": "orbital make-up of the electronic states", "method": {"name": "r²SCAN+rVV10, with Löwdin's projections of the states", "program": "our DFT code", "known_error": "In our tests on 61 crystals, our DFT code and VASP agreed within 0.05 eV on a centre and 1 point on a share nine times in ten, but another choice of orbitals often changes a share by 10 to 60% of itself, and typically moves a centre by 0.1 eV, or by 0.3 for an early metal's d and 0.7 for a metal's p."}, "notes": ["Our DFT code projects the states on free atoms' orbitals, made orthogonal by Löwdin's method, and our own script averages over energy, so counts and shares are approximate.", "A shell's centre is the mean energy of the middle 80% of its filled states, over all its element's atoms, and its marks are the means around their 10% and 90% points. Its count includes its share of the bonds, so a formally empty shell has one too.", "Energies are from the valence-band top, and states are counted down to −17 eV. A shell may have gaps between its marks, so its centre is a mean and needn't be a level. Weight in a distant band can pull a mark far out, and the centre too.", "The shares of the highest filled and the lowest empty state are means over any states that are degenerate with them. Those within 0.3 eV can differ, since a flatter band nearby can outweigh that state.", "The rest of the states lies in shells that aren't named, such as most elements' outer s, or in no orbital, as between the atoms. Most metals' empty p shells aren't projected on, so their neighbours' counts and shares take in part of that weight.", "These states are calculated without spin–orbit coupling, which would split Se 4p.", "The remaining notes are on the crystal's structure and ground state.", "The gap in r²SCAN+rVV10 is typically 20 to 30% too narrow, by our tests."], "structure": {"cell": {"a": 6.912, "c": 8.443}, "sites": [["K", "2a", 0, 0, 0], ["Li", "4d", 0, 0.5, 0.25], ["As", "2b", 0, 0, 0.5], ["Se", "8i", 0.1954, 0.1954, 0.343]], "relaxed_in": "r²SCAN+rVV10", "starting_structure": "a calculated one from the Alexandria database"}, "values": {"filled_shells": {"K 3p": {"electrons_per_atom": 6.0, "centre_eV": -12.78, "lower_mark_eV": -12.9, "upper_mark_eV": -12.3}, "As 4s": {"electrons_per_atom": 1.5, "centre_eV": -12.23, "lower_mark_eV": -14.7, "upper_mark_eV": -8.8}, "As 4p": {"electrons_per_atom": 2.9, "centre_eV": null, "lower_mark_eV": null, "upper_mark_eV": -3.5}, "Se 4p": {"electrons_per_atom": 4.8, "centre_eV": -1.7, "lower_mark_eV": -4.5, "upper_mark_eV": -0.4}}, "shares_within_0.3_eV_of_the_valence_band_top_percent": {"Se 4p": 98, "the rest": 1}, "shares_within_0.3_eV_of_the_conduction_band_bottom_percent": {"Se 4p": 68, "As 4s": 23, "As 4p": 1, "the rest": 8}, "shares_of_the_highest_filled_state_percent": {"Se 4p": 99, "the rest": 1}, "shares_of_the_lowest_empty_state_percent": {"Se 4p": 68, "As 4s": 24, "the rest": 9}}, "ground_state": {"method": "r²SCAN+rVV10", "program": "our DFT code", "energy_above_hull_meV_per_atom": 0, "magnetic_order": "none"}, "notes_on_the_results": {"notes": ["Part of As 4p lies far down, among the s bands, which pull its lower mark down to −12.3 eV, and can pull its centre too, which comes out at −5.66 eV, so neither is given as a value.", "The highest energy at which K 3p holds most of the states is −12.70 eV, and the next band begins 0.25 eV above that."]}, "run_times": {"this_property": ["Our DFT code, r²SCAN+rVV10 single point with density of states (8 atoms, 5×5×5 k-mesh, 12×12×12 k-mesh for the density of states): 20 s on 16 vCPUs (Intel Xeon)."]}}